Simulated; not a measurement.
{"material": "amorphous Si₇₉Mg₂₁ oxynitride with 16% N", "nominal_atomic_percent": {"Mg": 7.9, "N": 9.98, "O": 52.39, "Si": 29.73}, "how_its_cells_were_made": "The learned potential PET-MAD-S 1.6 cooled 6 melts of about 100 atoms (starting temperature 4000 to 4500 K) at 89 to 98 K/ps, with its pressure corrected to DFT's, to 45% of their starting temperature, and then to 300 K in a few ps. VASP, in r²SCAN+rVV10 without spin, then relaxed each glass's atoms and volume at 0 K. Springs kept the hot anions from pairing. So fast a quench leaves more disorder than a real glass has, and the composition may really crystallise or unmix.", "cell": "Number 5 of 6. One cell's values scatter about the glass's.", "atoms_in_the_cell": {"Mg": 8, "N": 10, "O": 53, "Si": 30}, "structure": {"method": "A learned potential's quench, last relaxed in r²SCAN+rVV10 by our DFT code.", "cubic_cell_side_angstrom": 11.125, "positions_angstrom": {"Mg": [[3.43, 2.46, 5.29], [9.06, 2.25, 8.08], [8.44, 6.11, 10.52], [9.77, 5.79, 7.19], [0.07, 9.43, 1.59], [6.94, 8.3, 1.02], [1.53, 7.78, 0.28], [4.52, 7.68, 6.03]], "N": [[0.96, 7.11, 9.08], [1.97, 1.1, 4.95], [8.64, 9.16, 6.51], [4.65, 3.11, 6.77], [1.68, 8.14, 2.63], [9.82, 4.6, 5.42], [5.89, 9.7, 2.26], [4.71, 5.65, 5.37], [0.74, 3.37, 0.44], [10.93, 10.31, 5.59]], "O": [[7.64, 6.3, 1.12], [4.25, 8.24, 3.96], [2.96, 10.0, 9.38], [10.59, 8.2, 11.04], [6.92, 2.6, 8.22], [1.4, 1.58, 2.31], [6.12, 9.78, 9.02], [4.35, 3.47, 3.57], [9.44, 6.88, 8.92], [3.29, 2.96, 1.2], [4.87, 0.88, 8.37], [2.1, 1.11, 10.85], [10.64, 9.25, 8.41], [10.37, 4.32, 2.65], [5.5, 5.55, 2.66], [5.83, 3.3, 1.11], [10.54, 1.31, 3.98], [0.51, 4.28, 9.0], [7.98, 5.2, 3.51], [6.58, 11.01, 6.61], [10.04, 4.85, 11.08], [0.59, 6.02, 4.09], [8.13, 6.53, 5.86], [2.62, 8.18, 7.22], [6.33, 8.59, 5.18], [10.05, 10.04, 2.91], [1.02, 3.44, 4.27], [7.14, 7.78, 10.24], [6.13, 5.1, 7.79], [3.33, 7.36, 0.23], [4.95, 1.2, 2.42], [7.18, 4.42, 10.12], [1.87, 10.73, 7.18], [9.04, 0.6, 7.27], [2.97, 5.71, 3.17], [4.39, 9.77, 7.1], [5.05, 5.47, 10.99], [9.94, 2.36, 9.74], [2.28, 9.49, 4.95], [6.93, 7.58, 3.05], [6.48, 7.75, 7.47], [0.92, 5.96, 1.45], [8.41, 11.12, 4.73], [4.72, 7.4, 9.15], [4.92, 3.13, 9.67], [4.17, 10.78, 0.38], [8.79, 4.33, 8.04], [2.99, 5.37, 9.51], [11.07, 7.68, 6.53], [3.3, 10.38, 2.76], [1.65, 5.71, 7.17], [1.56, 9.78, 0.4], [7.0, 4.11, 5.63]], "Si": [[9.96, 10.92, 4.21], [6.17, 8.15, 9.04], [10.57, 7.93, 9.45], [2.81, 9.04, 3.49], [2.92, 9.71, 7.82], [10.95, 4.58, 4.2], [8.17, 10.86, 6.31], [4.37, 5.19, 3.77], [4.63, 2.73, 2.07], [1.58, 6.51, 2.9], [1.87, 2.21, 0.9], [7.28, 4.2, 8.48], [5.84, 8.67, 3.57], [5.69, 4.03, 10.79], [3.99, 6.45, 10.28], [10.8, 3.55, 10.22], [1.48, 10.77, 5.59], [11.07, 4.65, 1.25], [5.56, 10.68, 7.8], [10.33, 9.21, 6.78], [2.67, 10.69, 10.84], [4.64, 10.78, 1.93], [7.49, 7.99, 6.21], [5.23, 2.45, 8.2], [1.28, 7.29, 7.38], [5.54, 4.5, 6.32], [8.24, 5.01, 5.08], [7.03, 6.03, 2.55], [0.93, 1.84, 3.86], [1.56, 5.48, 8.83]]}}, "density": {"method": "The volume that VASP's r²SCAN+rVV10 gave after the learned potential's quench.", "known_error": "It was 4% from the measured density (root mean square) in 45 oxide glasses and dense films.", "g_per_cm3": 2.44}, "thermal_conductivity": {"method": "Calculated by the harmonic theory of Allen and Feldman, in r²SCAN+rVV10 without spin, by our plane-wave PAW DFT code. That relaxed the cell's atoms again at its volume, to 0.003 eV/Å, and found its force constants by perturbation theory, at 500 eV and Γ. They were interpolated to 4×4×4 wavevectors, with the long-ranged forces of the Born charges. A mode's diffusivity sums its couplings to the others by the heat flux, and we gave that sum's delta function a Gaussian's standard deviation of 1.5 meV, which is four spacings of the lower half of the modes. The modes have Bose–Einstein statistics, and the structure is frozen at every temperature. Anharmonicity, the long free paths of sound waves, any electrons' heat and a film's interfaces are left out.", "known_error": "It usually reads low, and it failed its check on films. For about 55 bulk oxide glasses at room temperature, it gave a median 0.8 of the measured value, and 0.65 to 1.1 for eight in ten. About a quarter of those were measured as diffusivities, which we multiplied by our own heat capacities. For 19 oxide and nitride films the median was 0.8 too, but that range was 0.5 to 1.6, and it predicted the changes between one laboratory's films no better than assuming none. In–Zn and In–Ga–Zn oxides read 0.45 to 0.75, and no oxide of Hf or Zr could be checked. Other temperatures are nearly unchecked, and the cold values can be much lower still, as Si₃N₄'s was at 100 K.", "at_300_k_w_per_m_k": 0.912, "along_x_y_and_z_at_300_k_w_per_m_k": [0.836, 0.934, 0.968], "by_temperature_w_per_m_k": {"100 K": 0.428, "150 K": 0.615, "200 K": 0.747, "250 K": 0.842, "300 K": 0.912, "400 K": 1.01, "500 K": 1.07, "600 K": 1.11}}, "dielectric_response": {"method": "Perturbation theory in r²SCAN+rVV10 by our DFT code, on a shifted 2×2×2 mesh, with the ions' part from the harmonic modes at Γ. One soft mode can dominate that part in a cell.", "known_error": "These weren't themselves checked against measurements. In 356 oxide cells both constants were a median 2% above those of a method in VASP, whose static constant erred by about 25% against measured oxides. That one was 1.6 to 1.8 times too high for five of nine films with much La or Zr, and only 0.4 to 0.6 of the four highest measured constants, those of Nb₂O₅, SrTa₂O₆, LaLuO₃ and a bismuth borate.", "electronic_dielectric_constant": 2.47, "static_dielectric_constant": 5.4, "mean_born_charges_e": {"Mg": 2.05, "N": -1.97, "O": -1.68, "Si": 3.09}}, "run_times": ["r²SCAN+rVV10 relaxation, perturbation theory with a field and Allen–Feldman sums in our DFT code (101 atoms): 405 s on 16 vCPUs (AMD EPYC)."]}